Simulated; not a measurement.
{"formula": "Mn3Ti3Te2O16", "space_group": "Cm", "property": "magnetic ordering temperature, exchange couplings and magnons", "method": {"name": "r²SCAN+U (U = 1.7 eV on Mn and 1.4 eV on Ti) fit to collinear orders' energies, with a classical Monte Carlo", "program": "The DFT code and UppASD 6.0.2", "known_error": "On oxides and fluorides with a U it was mostly too low, and came within a quarter of the measured ordering temperature for 7 of 9 in our first test but only 1 of 11 in a second, where it gave 0.1 to 2 times the measured one, and it was far too high for a ferromagnetic iodide."}, "notes": ["These values belong to the calculated collinear order, which may well not be the real one, and another order would have others.", "The couplings are from the energies of collinear orders, with the relaxed crystal held. 24 runs were made, in cells of up to 48 atoms. The k-meshes have 36 to 75 points.", "The model leaves out anisotropy, which can hold a collinear order against a small gain.", "The Curie–Weiss temperature is much rougher than an ordering temperature, and can have the wrong sign where couplings compete.", "A coupling's neighbours are the number of such pairs that an atom of its first site has, on average.", "With a U the couplings and magnons may still be too strong. Classical spins order too low, which can hide that in the temperature.", "An element's sites are numbered as they come in the structure.", "The values leave out spin–orbit coupling.", "The remaining notes are on the crystal's structure and ground state.", "In our tests on oxides, the gap in r²SCAN with a U missed measured ones by 0.5 eV on average, and was about as often too wide as too narrow.", "r²SCAN+U can choose the wrong magnetic order, or give one to a crystal that really has none."], "caution": "Some of these results are doubtful; see the notes after them.", "values": {"curie_temperature_K": null, "mean_field_temperature_K": null, "curie_weiss_temperature_K": -47, "model_keeps_the_order": false, "magnon_bandwidth_meV": null, "mean_spins_with_what_they_induce_μB": {"Mn1": 5.0, "Mn2": 4.0}, "chief_couplings": [{"pair": "Mn2–Mn2", "distance_Å": 2.91, "neighbours": 1, "spins": "opposed", "J_meV": -17.7}, {"pair": "Mn2–Mn2", "distance_Å": 3.01, "neighbours": 1, "spins": "opposed", "J_meV": -6.5}, {"pair": "Mn2–Mn2", "distance_Å": 5.92, "neighbours": 2, "spins": "parallel", "J_meV": -0.24}, {"pair": "Mn2–Mn2", "distance_Å": 6.12, "neighbours": 2, "spins": "parallel", "J_meV": 0.9}, {"pair": "Mn2–Mn2", "distance_Å": 6.12, "neighbours": 2, "spins": "parallel", "J_meV": 0.18}, {"pair": "Mn1–Mn2", "distance_Å": 4.81, "neighbours": 2, "spins": "half opposed", "J_meV": 0.24}, {"pair": "Mn1–Mn2", "distance_Å": 4.97, "neighbours": 2, "spins": "half opposed", "J_meV": -0.42}, {"pair": "Mn1–Mn2", "distance_Å": 6.35, "neighbours": 2, "spins": "half opposed", "J_meV": 0.1}, {"pair": "Mn1–Mn2", "distance_Å": 6.48, "neighbours": 2, "spins": "half opposed", "J_meV": 1.7}, {"pair": "Mn1–Mn2", "distance_Å": 6.72, "neighbours": 2, "spins": "half opposed", "J_meV": -0.37}, {"pair": "Mn1–Mn1", "distance_Å": 5.92, "neighbours": 2, "spins": "parallel", "J_meV": -1.4}]}, "structure": {"cell": {"a": 10.708, "b": 5.922, "c": 9.16, "beta": 92.87}, "sites": [["Mn", "2a", 0, 0, 0], ["Mn", "4b", 0.0776, 0.2544, 0.4951], ["Ti", "2a", 0.3291, 0, 0.5078], ["Ti", "4b", 0.2554, 0.2511, -0.0019], ["Te", "2a", 0.5016, 0, 0.7784], ["Te", "2a", 0.835, 0, 0.2799], ["O", "2a", -0.0052, 0, 0.3863], ["O", "2a", 0.1651, 0, 0.5818], ["O", "2a", 0.1813, 0, 0.0856], ["O", "2a", 0.3525, 0, 0.9006], ["O", "2a", 0.4906, 0, 0.4034], ["O", "2a", 0.6328, 0, 0.6325], ["O", "2a", 0.6935, 0, 0.1349], ["O", "2a", 0.8156, 0, 0.8937], ["O", "4b", 0.0848, 0.2693, 0.8887], ["O", "4b", 0.2649, 0.2675, 0.3955], ["O", "4b", 0.3941, 0.2787, 0.1442], ["O", "4b", 0.4166, 0.2104, 0.646]], "relaxed_in": "r²SCAN+U (U = 1.7 eV on Mn and 1.4 eV on Ti)", "starting_structure": "a calculated one from the Materials Project"}, "ground_state": {"method": "r²SCAN+U", "program": "dft", "energy_above_hull_meV_per_atom": 110, "magnetic_order": "ferrimagnetic", "kind_of_order_is_decided_in_this_method": false}, "notes_on_the_results": {"notes": ["They are fitted to E = −Σ J e·e over pairs of unit vectors, so a positive J favours parallel spins. There are 14 couplings, out to 6.7 Å, which take in those of longer bonds. Of the couplings, 3 are too small to tell from none, and taken as none. The fit misses the energies by 0.05 meV per spin, where those energies span 20 meV per spin. One of the orders lies 0.93 meV per spin below the calculated order.", "All of one atom's couplings add up to: Mn1 −2.81, Mn2 +25.8 meV. In such a sum each counts as positive where it favours this order. In the model, parallel spins lie 15 meV per spin above this order, with the structure held.", "Cooled in UppASD, the model ends in a spiral or canted state, 1.1 meV per spin below this order. That gain is 11.5% of the cooled state's energy. In that state the Mn1–Mn1 pairs at 5.92 Å that are parallel in this order have a mean cosine of −1.00, and the Mn1–Mn2 pairs at 6.48 Å that are opposed in this order have a mean cosine of +0.17.", "In a classical Monte Carlo (UppASD) the cooled state orders at 21 K, against 100 K in mean field. Since that state isn't the collinear order that was calculated, neither of its temperatures is given as a value. In one direction its order has next to no stiffness, since its layers or chains are hardly coupled or since couplings cancel, and a lone layer or chain of such spins never quite orders. So the Monte Carlo's figure is only an estimate: the temperature at which the order spreads across the finite sample that was simulated, or across one of its layers. Whether and where the real crystal orders would depend on its anisotropy and on quantum fluctuations, which are left out. In a ferrimagnet the Curie–Weiss temperature describes only the susceptibility far above the transition, and says little about the transition itself.", "With the same couplings, quantum spins that all had one S would have mean-field and Curie–Weiss temperatures (S + 1)/S times as large as these classical ones. But the model's moments differ in size, and if the real spins do too, no such factor holds.", "The remaining notes are on the crystal's structure and ground state.", "The magnetic order is undecided, since most of the net moment is that of Mn spins, alone or in chains or layers, on which the other spins' couplings largely cancel, and no order was obtained that differs only in that these alternate."]}, "run_times": {"this_property": ["r²SCAN+U single point, 24 runs (spin-polarised): from 21 s (24 atoms, 75 k-points) to 78 s (48 atoms, 45 k-points) on 16 vCPUs, summing to 21 min.", "UppASD, classical Heisenberg Monte Carlo temperature scan with the model's ground state (3 spins and 19 couplings per cell, supercells of some thousands of spins): 46 s on 16 vCPUs (AMD EPYC).", "Together these used 5.7 vCPU-hours."]}}